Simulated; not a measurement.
{"formula": "Na5Fe3F14", "space_group": "P2_1/c", "property": "refractive index and optical absorption", "method": {"name": "r²SCAN+U by independent particles, moved to HSE06's gap, without excitons, local fields, phonons or spin–orbit coupling", "program": "dft", "known_error": "We have no test on magnets, and in our tests on 54 other crystals with direct gaps over 1.2 eV, it missed the refractive index measured below the gap by 3% on average."}, "notes": ["In a magnet one shift for all transitions is crude, and those within an ion's own shell, which colour many such crystals, are missing.", "The onsets share the error of HSE06's gap. In our tests on 44 magnetic insulators of 3d metals, HSE06 missed the measured gap, mostly an edge of absorption, by 0.7 eV on average, and was usually too wide.", "Coordinates of k are in the reciprocal axes of the conventional cell.", "The remaining notes are on the crystal's structure and ground state.", "In our tests on five chlorides and bromides, the gap in r²SCAN with a U was up to 1.5 eV too narrow. We have tested no fluoride, whose gap may be several eV too narrow.", "r²SCAN+U can choose the wrong magnetic order, or give one to a crystal that really has none."], "caution": "Some of these results are doubtful; see the notes after them.", "values": {"refractive_index_at_long_wavelengths": 1.46, "electronic_permittivity": 2.13, "refractive_index_at_589_nm": 1.47, "refractive_index_at_589_nm_by_polarisation": {"along b": 1.47, "along a": 1.47, "perpendicular to the ab plane": 1.48}, "birefringence_at_long_wavelengths": 0.013, "birefringence_at_589_nm": 0.014, "abbe_number": 43, "onset_of_direct_absorption_at_1_per_μm_eV": 5.25, "onset_above_band_gap_eV": 0.58, "onset_of_direct_absorption_at_10_per_μm_eV": 6.08, "direct_absorption_at_589_nm_per_μm": 0, "efficiency_of_an_ideal_solar_cell_0.5_μm_thick_by_direct_absorption_percent": 0.0}, "structure": {"cell": {"a": 7.385, "b": 7.293, "c": 12.623, "beta": 124.91}, "sites": [["Na", "2a", 0, 0, 0], ["Na", "4e", 0.0086, 0.2403, 0.735], ["Na", "4e", 0.4942, 0.6913, 0.2517], ["Fe", "2b", 0.5, 0, 0], ["Fe", "2c", 0, 0, 0.5], ["Fe", "2d", 0.5, 0, 0.5], ["F", "4e", 0.1145, 0.6557, 0.1479], ["F", "4e", 0.1455, 0.2138, 0.6063], ["F", "4e", 0.1811, 0.005, 0.8832], ["F", "4e", 0.2525, 0.5789, 0.0007], ["F", "4e", 0.3052, 0.0601, 0.3224], ["F", "4e", 0.4556, 0.5688, 0.6308], ["F", "4e", 0.4927, 0.2524, 0.0551]], "relaxed_in": "r²SCAN+U (U = 2.5 eV on Fe)", "starting_structure": "a measured one from the Crystallography Open Database"}, "ground_state": {"method": "r²SCAN+U", "program": "dft", "energy_above_hull_meV_per_atom": 9, "magnetic_order": "ferrimagnetic", "kind_of_order_is_decided_in_this_method": false}, "notes_on_the_results": {"notes": ["Every transition is moved up by 1.33 eV, which makes the least direct gap 4.67 eV, as in HSE06. That is also its band gap.", "The transition across r²SCAN+U's least direct gap, at the zone-boundary point k = (0.5, 0.5, −0.5), is forbidden or nearly so: its Kane energy 2|p|²/m is under 0.01 eV. The first transition at that point whose mean Kane energy is 1 eV or more lies 1.78 eV higher.", "Direct absorption that is under 1 per μm, but can still matter in a thick piece, begins at the least direct gap of 4.67 eV.", "Some polarisation reaches 1 per μm at 4.87 eV, but from 5.03 to 5.21 eV none does, and only at 5.33 eV do they all. The first polarisation lies nearly perpendicular to the ab plane and the last at 21° from c, 21° apart. In between, the strongest absorption falls back to 0.00 per μm, at 5.12 eV.", "Up to 12 eV, the mean ε₂, smoothed by 0.1 eV, has peaks of 2.0 at 6.5 eV, 1.5 at 8.3 eV and 0.81 at 10.4 eV.", "A weaker band lies below the main absorption, and the onset at 1 per μm may be either's.", "The remaining notes are on the crystal's structure and ground state.", "The magnetic order is undecided, since the lowest states are too close to rank with confidence."]}, "run_times": {"this_property": ["HSE06 single point with band energies (44 atoms, 12 k-points, bands at 6 k-points, spin-polarised): 65 s on 32 vCPUs (AMD EPYC).", "r²SCAN+U single point with independent-particle optics (44 atoms, 72 k-points, 349 bands, k·p interpolation between the k-points, spin-polarised): 3.0 min on 16 vCPUs (AMD EPYC).", "r²SCAN+U single point with independent-particle optics (44 atoms, 72 k-points, 1 k-point for the optics, 97 empty bands, spin-polarised): 2.0 min on 16 vCPUs (AMD EPYC).", "Together these used 1.9 vCPU-hours."]}}